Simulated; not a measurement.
{"formula": "Sr3FeTc2O9", "space_group": "P-3m1", "property": "relaxed structure and formation energy", "method": {"name": "r²SCAN+U (U = 2.5 eV on Fe)", "program": "dft", "known_error": "On oxides and halides with a U in our tests, it missed measured formation enthalpies by 0.03 eV per atom and volumes by 1% on average. Its competing phases and elements may have used any of our builds. Put on one zero, their energies agreed within 0.13 meV per atom in nine of ten, but about one magnetic run in fifty ended in another state."}, "notes": ["A learned potential took the relaxation's first steps, and DFT finished it. No distortion of lower symmetry was looked for, except any that an order of spins or orbitals brings, so the crystal may be unstable against one.", "The hull is built from a list of measured and predicted phases of these elements, in the same method. Most of those were relaxed by a learned potential and then loosely by DFT, which in a few left the potential's cell as it was.", "The energies of the metals with a U, and of O₂, F₂ and Cl₂, each have a shift that is fitted to measured formation enthalpies.", "The density takes Tc's mass number as 98.", "The states at the Fermi level are averaged over about 0.1 eV.", "A label such as Sr1 counts that element's sites, in the structure's order.", "The formation energy is relative to fcc Sr (ferromagnetic in r²SCAN, unlike the real metal; the moments lower that metal by about 8 meV per Sr atom), Fe's fitted energy, hcp Tc and O₂'s fitted energy.", "Our list of phases has no other structure of this formula, so none was compared.", "Technetium has no stable isotope, so this crystal is radioactive.", "r²SCAN+U can choose the wrong magnetic order, or give one to a crystal that really has none."], "caution": "Some of these results are doubtful; see the notes after them.", "values": {"formation_energy_eV_per_atom": -2.475, "energy_above_hull_meV_per_atom": 0, "band_gap_eV": 0.0, "states_at_fermi_level_per_eV_per_atom": 0.26, "unenhanced_sommerfeld_coefficient_mJ_per_K2_per_mol_of_atoms": 0.6, "density_g_per_cm3": 5.96, "volume_Å3_per_atom": 12.24, "magnetic_order": "antiferromagnetic", "kind_of_order_is_decided_in_this_method": true, "net_moment_μB_per_formula_unit": 0.0, "dimensions_of_bonding": 3, "is_polar": false, "nearest_neighbours_Å": {"Tc–O": 1.94, "Fe–O": 1.99, "Sr–O": 2.75}, "neighbours": {"Sr1": "12 O (6 at 2.78 and 6 at 2.79 Å) [SrO₁₂ cuboctahedron]", "Sr2": "12 O (3 at 2.75, 6 at 2.79 and 3 at 2.82 Å) [SrO₁₂ cuboctahedron]", "Fe": "6 O at 1.99 Å [FeO₆ octahedron]", "Tc": "6 O (3 at 1.94 and 3 at 1.98 Å) [TcO₆ octahedron]", "O1": "2 Tc at 1.98 Å (180° apart) and 4 Sr (2 at 2.79 and 2 at 2.82 Å)", "O2": "1 Tc at 1.94 Å, 1 Fe at 1.99 Å (Tc–O–Fe 180°) and 4 Sr (1 at 2.75, 1 at 2.78 and 2 at 2.79 Å)"}, "shortest_distances_of_other_pairs_Å": {"Sr–Tc": 3.36, "Sr–Fe": 3.4, "Sr–Sr": 3.89, "Fe–Tc": 3.93, "Tc–Tc": 3.95}, "lowest_mixture_of_other_formulas": [{"formula": "Sr2FeTcO6", "space_group": "C2/m", "share_of_atoms": 0.667, "formation_energy_eV_per_atom": -2.455, "structure_is_from": "our own calculations"}, {"formula": "SrTcO3", "space_group": "Imma", "share_of_atoms": 0.333, "formation_energy_eV_per_atom": -2.516, "structure_is_from": "the Materials Project"}], "energy_above_that_mixture_meV_per_atom": 0}, "structure": {"cell": {"a": 5.572, "c": 6.827}, "sites": [["Sr", "1a", 0, 0, 0], ["Sr", "2d", "1/3", "2/3", 0.3398], ["Fe", "1b", 0, 0, 0.5], ["Tc", "2d", "1/3", "2/3", 0.8315], ["O", "3e", 0.5, 0, 0], ["O", "6i", 0.1685, 0.8315, 0.6691]], "relaxed_in": "r²SCAN+U (U = 2.5 eV on Fe)", "before_relaxation": {"source": "a calculated one from the Alexandria database", "space_group": "P-3m1", "cell": {"a": 5.621, "c": 6.877}, "sites": [["Sr", "1a", 0, 0, 0], ["Sr", "2d", "1/3", "2/3", 0.3503], ["Fe", "1b", 0, 0, 0.5], ["Tc", "2d", "1/3", "2/3", 0.8402], ["O", "3e", 0.5, 0, 0], ["O", "6i", 0.1688, 0.8312, 0.6699]]}}, "notes_on_the_results": {"notes": ["Through its 12 O, Sr1 shares faces with 6 Sr, 2 Fe and 6 Tc, and corners with 12 Sr. Through its 12 O, Sr2 shares faces with 6 Sr, 3 Fe and 5 Tc, and corners with 12 Sr. Through its 6 O, Fe shares faces with 8 Sr, and corners with 6 Tc. Through its 6 O, Tc shares faces with 8 Sr, and corners with 3 Fe and 3 Tc (Tc–O–Tc 180°).", "Occupations of the d shells' natural orbitals, out of 1 for each spin, with U = 2.5 eV on Fe: Fe, majority 1.00 × 3, 0.99 × 2 and minority 0.21 × 2, 0.15 × 3.", "The electrons with a U may settle in several states, and this is the lowest that a search found in this cell.", "Its Fermi level lies about 0.2 eV below a gap of about 1.2 eV, with 2 holes between them for every 30 atoms.", "The crystal comes out as a metal with its U, which suits insulators: a U favours moments, and an order of charges or orbitals that would open a gap can be missed."]}, "run_times": {"relaxation_and_ground_state": ["The learned potential PET-OMat, first guess at the structure, which DFT may not use (15 atoms): 6 s on 4 vCPUs (Intel Xeon).", "r²SCAN+U single point, 10 runs: from 10 s (15 atoms, 144 k-points, light settings) to 27 s (15 atoms, 144 k-points, spin-polarised, light settings) on 4 vCPUs (Intel Xeon), summing to 2.9 min.", "r²SCAN+U single point, 16 runs (spin-polarised): from 7 s (15 atoms, 135 k-points, light settings) to 33 s (30 atoms, 243 k-points) on 16 vCPUs (Intel Xeon), summing to 4.7 min.", "r²SCAN+U search for the lowest filling of the orbitals, 2 runs (spin-polarised, light settings): 16 s (30 atoms, 9 k-points) and 4.4 min (15 atoms, 18 k-points) on 4 vCPUs (Intel Xeon).", "r²SCAN+U relaxation, 4 runs (spin-polarised, 6 steps): from 16 s (15 atoms, 288 k-points) to 45 s (30 atoms, 120 k-points) on 16 vCPUs (Intel Xeon), summing to 1.9 min.", "r²SCAN+U single point with band energies (30 atoms, 243 k-points, bands at 69 k-points, spin-polarised): 58 s on 16 vCPUs (Intel Xeon).", "Together these used 2.5 vCPU-hours."]}}